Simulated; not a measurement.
{"formula": "Mg2MnPd5", "space_group": "Pbam", "property": "plasma frequency and Fermi velocity", "method": {"name": "r²SCAN", "program": "The DFT code and BoltzTraP2 26.3.1", "known_error": "In our tests on 28 metals, its plasma frequencies missed the measured ones by 13% in the median and were mostly too high, most of all in the magnets Fe and FeSn, at 1.7 and 2.6 times the measured."}, "notes": ["BoltzTraP2 interpolated the bands from 4879 irreducible k-points. The sums over the Fermi surface are at 300 K, without spin–orbit coupling. The plasma frequency is Drude's, unscreened. All electrons are taken to have one mean free path λ, which isn't calculated. Correlations that make electrons heavier are left out.", "These are the figures of the magnetic order that is given, and can change much with that order.", "The remaining notes are on the crystal's structure and ground state.", "r²SCAN can give a metal moments that are too large, or that the real one lacks, and can choose the wrong order."], "structure": {"cell": {"a": 5.446, "b": 10.67, "c": 4.194}, "sites": [["Mg", "4g", 0.1744, 0.3628, 0], ["Mn", "2b", 0, 0, 0.5], ["Pd", "2d", 0, 0.5, 0.5], ["Pd", "4g", 0.1846, 0.1108, 0], ["Pd", "4h", 0.0895, 0.7576, 0.5]], "relaxed_in": "r²SCAN", "starting_structure": "a calculated one from the Alexandria database"}, "values": {"plasma_frequency_eV": 4.37, "rms_fermi_velocity_1e5_m_per_s": 6.15, "resistivity_times_mean_free_path_1e-16_ohm_m2": 16.8, "lowest_plasma_frequency_eV": 3.95, "highest_plasma_frequency_eV": 4.66, "resistivity_times_mean_free_path_along_best_axis_1e-16_ohm_m2": 15.3, "resistivity_times_mean_free_path_along_worst_axis_1e-16_ohm_m2": 19.4}, "ground_state": {"method": "r²SCAN", "program": "dft", "energy_above_hull_meV_per_atom": 8, "magnetic_order": "antiferromagnetic"}, "notes_on_the_results": {"notes": ["The plasma frequency is 4.66 eV along c, 4.47 along a and 3.95 along b, with a root mean square of 4.37. On their own k-mesh, these sums have 0.29 states per eV and atom at the Fermi level.", "The resistivity times λ is 15.3 × 10⁻¹⁶ Ω m² along c, 16.3 along a and 19.4 along b, with a harmonic mean of 16.8."]}, "run_times": {"this_property": ["r²SCAN single point with band energies, 29 runs (16 atoms, 378 k-points, spin-polarised): from 41 s (bands at 86 k-points) to 2.1 min (bands at 320 k-points) on 16 vCPUs, summing to 32 min.", "BoltzTraP2, band interpolation and Boltzmann transport, 4 runs (16 atoms, 14 bands): from 9 s (86 irreducible k-points) to 31 s (1,740 irreducible k-points) on 4 vCPUs (AMD EPYC), summing to 64 s.", "BoltzTraP2, band interpolation and Boltzmann transport (16 atoms, 14 bands, 4,879 irreducible k-points): 59 s on 32 vCPUs (Intel Xeon).", "Together these used 9.1 vCPU-hours."]}}